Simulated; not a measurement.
{"formula": "YAl2", "space_group": "Fd-3m", "property": "the elastic constants, and the bulk, shear and Young's moduli", "method": {"name": "small strains, starting from the crystal as relaxed in LDA", "program": "our DFT code", "run_in": "LDA", "as_run": ["Our DFT code strained the relaxed crystal, in LDA."], "in_general": "The cell is strained slightly along each independent direction, its atoms are relaxed, and the elastic constants are read from the stresses, in the ground state's own method and magnetic order. The moduli are Hill's means for a dense polycrystal at 0 K. They say how a perfect crystal gives at first, and nothing of when it yields or breaks. Our DFT code, VASP or ABINIT gives the forces and stresses, and our own scripts fit the constants to them. Outside our DFT code they also relax the atoms, and they correct VASP's stress for its cutoff."}, "notes": ["Our DFT code strained the relaxed crystal, in LDA."], "structure": {"origin_choice": 2, "cell": {"a": 7.736}, "sites": [["Y", "8a", 0.125, 0.125, 0.125], ["Al", "16d", 0.5, 0.5, 0.5]], "relaxed_in": "LDA", "starting_structure": "a calculated one from the Materials Project"}, "values": {"bulk_modulus_in_GPa": 89, "shear_modulus_in_GPa": 67, "Young's_modulus_in_GPa": 161}, "notes_on_the_results": {"notes": ["Elastic constants in GPa (atoms relaxed under strains of about 2%): C₁₁ = 190, C₁₂ = 38.3, C₄₄ = 61.8.", "A polycrystal, by Hill's mean: bulk modulus 89.0 GPa, shear modulus 67.2 GPa, Young's modulus 161 GPa, Poisson's ratio 0.20."]}, "run_times": {"this_calculation": ["Our DFT code, LDA relaxation in a fixed cell for the elastic constants, 2 runs (6 atoms, 13×13×13 k-mesh, 3 steps): 16 to 18 s each on 16 vCPUs (Intel Xeon)."]}}